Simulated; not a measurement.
{"formula": "Ca6ZrO8", "space_group": "Fm-3m", "property": "Bader charges", "method": {"name": "r²SCAN, with Bader's analysis of the density", "program": "our DFT code", "known_error": "In our tests on over 100 crystals, our DFT code's and VASP's mean charges of an element differed by 0.01 e in the median, and by about 0.3 e at most, in perchlorates, where our DFT code's match a calculation with all the electrons."}, "notes": ["Sites are numbered by element in the order of the structure's list, and are given only where an element's atoms differ by 0.05 e or more.", "A Bader charge is not an oxidation state: in a salt it's usually smaller, and in an alloy it also counts how the atoms share the space.", "Our own script averages the atoms' charges, and gives any maximum of the density on a bond between two like atoms of a non-metal or metalloid to those atoms.", "The remaining notes are on the crystal's structure and ground state.", "The gap in r²SCAN is typically 20 to 30% too narrow, by our tests."], "values": {"mean_charges_e": {"Ca": 1.55, "Zr": 2.56, "O": -1.48}, "charges_of_unlike_sites_e": {"O1": -1.52, "O2": -1.47}, "mean_basin_volumes_Å3": {"Ca": 11.9, "Zr": 9.9, "O": 16.8}}, "structure": {"cell": {"a": 9.542}, "sites": [["Ca", "24d", 0, 0.25, 0.25], ["Zr", "4a", 0, 0, 0], ["O", "8c", 0.25, 0.25, 0.25], ["O", "24e", 0.2214, 0, 0]], "relaxed_in": "r²SCAN", "starting_structure": "a calculated one, made by putting other elements into a structure from the Materials Project or the Crystallography Open Database and relaxing it with the learned potential PET-OMat"}, "ground_state": {"method": "r²SCAN", "program": "our DFT code", "energy_above_hull_meV_per_atom": 16, "magnetic_order": "none"}, "run_times": {"this_property": ["Our DFT code, r²SCAN single point with Bader charges (15 atoms, 6×6×6 k-mesh): 14 s on 4 vCPUs (Intel Xeon)."]}}